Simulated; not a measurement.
{"formula": "Ba6SbB3S12", "space_group": "P2_1/c", "property": "the band gap in LAK, TASK, mTASK or HLE17, semilocal stand-ins for a hybrid", "method": {"name": "a meta-GGA made for gaps, starting from the crystal as relaxed in r²SCAN+rVV10", "program": "VASP 6.6.1", "settings": {"functional": "TASK"}, "run_in": "TASK", "in_general": "Each meta-GGA is self-consistent on the ground state's structure and magnetic order, without spin–orbit coupling. Against measured gaps, our mean signed errors for s–p semiconductors and for insulators over 4.5 eV were: TASK +0.1 and −0.5 eV, mTASK +0.4 and +0.5, LAK −0.2 and −2.4, HLE17 −0.3 and −1.7, and r²SCAN −0.6 and −2.5. All were low for oxides with empty d shells, and TASK averaged −0.7 in oxides and fluorides. VASP gives the levels, and our own scripts find the band edges. Any check in GPAW calls Libxc through a wrapper of our own for LAK and HLE17, and makes some of its PAW files afresh."}, "structure": {"cell": {"a": 12.895, "b": 21.103, "c": 8.396, "beta": 101.65}, "sites": [["Ba", "4e", 0.0121, 0.1588, 0.3728], ["Ba", "4e", 0.1091, 0.6316, 0.658], ["Ba", "4e", 0.2642, 0.0825, 0.0585], ["Ba", "4e", 0.2694, 0.0129, 0.5495], ["Ba", "4e", 0.3678, 0.6376, 0.4047], ["Ba", "4e", 0.485, 0.6669, 0.9702], ["Sb", "4e", 0.2607, 0.248, 0.2368], ["B", "4e", 0.0568, 0.0056, 0.7688], ["B", "4e", 0.2357, 0.7201, 0.0274], ["B", "4e", 0.471, 0.5315, 0.7335], ["S", "4e", 0.0784, 0.0194, 0.2382], ["S", "4e", 0.0922, 0.0849, 0.71], ["S", "4e", 0.1119, 0.2046, 0.0369], ["S", "4e", 0.1317, 0.7384, 0.3929], ["S", "4e", 0.1654, 0.5483, 0.3458], ["S", "4e", 0.2301, 0.6343, 0.0315], ["S", "4e", 0.2636, 0.1536, 0.4172], ["S", "4e", 0.3359, 0.5566, 0.7295], ["S", "4e", 0.3447, 0.7397, 0.6598], ["S", "4e", 0.4096, 0.2062, 0.1272], ["S", "4e", 0.4344, 0.4113, 0.315], ["S", "4e", 0.4939, 0.5493, 0.2042]], "relaxed_in": "r²SCAN+rVV10", "starting_structure": "a measured one from the Crystallography Open Database"}, "values": {"band_gap_in_TASK_in_eV": 3.42, "excess_of_the_least_direct_gap_over_the_band_gap_in_TASK_in_eV": 0.04}, "notes_on_the_results": {"notes": ["Band gap in TASK, by VASP, on the structure that r²SCAN+rVV10 gave: 3.42 eV, indirect, from a point near k = (0.22, 0, −0.33) to the zone-boundary point k = (0.5, 0, 0). The least direct gap is 3.45 eV, at a point near k = (0.24, 0, −0.06). Here k is in the reciprocal axes of the conventional cell.", "Band gap in r²SCAN+rVV10 itself, by our DFT code in the ground state: 2.81 eV, direct, at a point near k = (0.15, 0, −0.16)."]}, "run_times": {"this_calculation": ["VASP, TASK ground state and band-edge search (88 atoms, 6 k-points): 3.8 h on 60 vCPUs (AMD EPYC)."]}}